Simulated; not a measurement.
{"formula": "Tl3Mn2PdCl9", "space_group": "P-3m1", "property": "magnetic ground state among collinear orders", "method": {"name": "r²SCAN+U+rVV10 (U = 1.7 eV on Mn)", "program": "dft", "known_error": "On oxides and halides with a U in our tests, it told rightly whether a magnet has a net moment or is an antiferromagnet in 158 of 184, missed measured ordered moments by 0.3 μB on average, and gave an order to 10 of 11 that really have none. Its competing phases and elements may have used any of our builds. Put on one zero, their energies agreed within 0.13 meV per atom in nine of ten, but about one magnetic run in fifty ended in another state."}, "notes": ["The moments are spins alone, and a site's is that within a sphere whose radius is about 0.4 of its atom's shortest bond.", "A label such as Cl2 counts that element's sites, in the structure's order.", "The values with spin–orbit coupling rest on a further run, with no atom moved and the spins started along c. All the others leave it out."], "caution": "Some of these results are doubtful; see the notes after them.", "structure": {"cell": {"a": 7.022, "c": 8.599}, "sites": [["Tl", "1a", 0, 0, 0], ["Tl", "2d", "1/3", "2/3", 0.3392], ["Mn", "2d", "1/3", "2/3", 0.8327], ["Pd", "1b", 0, 0, 0.5], ["Cl", "3e", 0.5, 0, 0], ["Cl", "6i", 0.1675, 0.8325, 0.6677]], "relaxed_in": "r²SCAN+U+rVV10 (U = 1.7 eV on Mn)", "starting_structure": "a calculated one from the Alexandria database"}, "values": {"magnetic_order": "antiferromagnetic", "kind_of_order_is_decided_in_this_method": true, "net_moment_μB_per_formula_unit": 0.0, "site_moments_μB": {"Mn": [4.34, -4.34], "Pd": [1.13, -1.13], "Cl2": [0.06, -0.06]}, "with_spin_orbit": {"sizes_of_spin_moments_μB": {"Mn": 4.34, "Pd": 1.13}}, "without_it_on_the_same_k_points": {"sizes_of_spin_moments_μB": {"Mn": 4.34, "Pd": 1.13}}, "list_of_orders": [{"order": "the ground state's order (spins opposed in all of the Mn–Mn pairs at 4.97 Å and all of the Mn–Pd pairs at 5.02 Å)", "energy_meV_per_magnetic_atom": -184}, {"order": "Mn opposed to Pd (spins opposed in none of the Mn–Mn pairs at 4.97 Å and all of the Mn–Pd pairs at 5.02 Å)", "energy_meV_per_magnetic_atom": -180}, {"order": "spins opposed in 2/3 of the Mn–Mn pairs at 4.97 Å and 2/3 of the Mn–Pd pairs at 5.02 Å", "energy_meV_per_magnetic_atom": -144}, {"order": "parallel spins", "energy_meV_per_magnetic_atom": 0}]}, "ground_state": {"method": "r²SCAN+U+rVV10", "program": "dft", "energy_above_hull_meV_per_atom": 27}, "notes_on_the_results": {"notes": ["By their coarse meshes of k-points, the list's energies can be several meV off.", "Spins are opposed in all of the Mn–Pd pairs at 4.96 Å and in all of the Mn–Mn pairs at 4.97 Å. The spins form alternating (001) layers, 2.9 Å apart. The pairs that Cl bridges at over 140° are Mn–Cl–Pd at 4.96 Å (180°), all opposed; and Mn–Cl–Mn at 4.97 Å (180°), all opposed.", "This is the lowest state found from 12 collinear starts. The list's distances and energies, per Mn or Pd atom, are from rougher runs with fewer k-points, on the structure relaxed from parallel spins. With the two compared states relaxed and with the full k-points, this state lies 201 meV per Mn or Pd atom below parallel spins. The list leaves out further states, from −138 up.", "The crystal has moments on Pd, which has no U, and in our tests on such compounds the gap in r²SCAN+U+rVV10 was typically a third of HSE06's."]}}